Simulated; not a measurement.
{"formula": "LaAg2Cl5", "space_group": "C2/c", "property": "effective masses", "method": {"name": "r²SCAN+rVV10 without spin–orbit coupling or phonons, as the bare bands' conductivity masses, averaged over each edge's carriers at 300 K", "program": "The DFT code and BoltzTraP2 26.3.1", "known_error": "We have no test on bands as narrow as its holes', whose masses depend strongly on the functional, and whose real carriers often hop as small polarons, while in our tests the electrons' masses of 12 semiconductors were 8% off HSE06's."}, "notes": ["A carrier's mass is the harmonic mean over directions.", "The distance to the next band is the least at one k-point, among the states within 0.1 eV of the edge.", "A density-of-states mass gives the effective density of states at 300 K, and can lie under the conductivity mass where a band isn't parabolic.", "Coordinates of k are in the reciprocal axes of the conventional cell.", "The remaining notes are on the crystal's structure and ground state.", "r²SCAN+rVV10 puts Cu's and Ag's filled d levels too high, so such a compound's gap is typically 1 to 2 eV too narrow, and can close."], "values": {"electron_mass_mₑ": 0.68, "electron_masses_by_direction_mₑ": {"along b": 0.57, "at 3° from [101]": 0.65, "at 19° from [10−1]": 0.86}, "electron_density_of_states_mass_mₑ": 0.6, "effective_density_of_conduction_states_at_300_K_per_cm3": 1.2e+19, "conduction_bottom_at": "Γ", "distance_to_the_next_conduction_band_eV": 0.11, "hole_mass_mₑ": 3.3, "hole_masses_by_direction_mₑ": {"at 2° from [101]": 2.3, "along b": 4.1, "at 17° from [10−1]": 4.5}, "hole_density_of_states_mass_mₑ": 3.2, "effective_density_of_valence_states_at_300_K_per_cm3": 1.4e+20, "valence_top_at": "zone-boundary point k = (1, 0, 0)", "distance_to_the_next_valence_band_eV": 0.08}, "structure": {"cell": {"a": 12.919, "b": 7.037, "c": 10.064, "beta": 111.43}, "sites": [["Ag", "8f", 0.1168, 0.467, 0.191], ["La", "4a", 0, 0, 0], ["Cl", "4e", 0, 0.8155, 0.25], ["Cl", "8f", 0.0938, 0.3361, 0.4452], ["Cl", "8f", 0.2078, 0.1504, 0.1457]], "relaxed_in": "r²SCAN+rVV10", "starting_structure": "a calculated one from the Alexandria database"}, "ground_state": {"method": "r²SCAN+rVV10", "program": "dft", "energy_above_hull_meV_per_atom": 97, "magnetic_order": "none"}, "run_times": {"this_property": ["r²SCAN+rVV10 single point with band energies, 6 runs (16 atoms, 30 k-points): from 9 s (bands at 12 k-points) to 57 s (bands at 320 k-points) on 16 vCPUs (Intel Xeon), summing to 3.2 min.", "BoltzTraP2, band interpolation and Boltzmann transport (16 atoms, 19 bands, 502 irreducible k-points): 25 s on 4 vCPUs (Intel Xeon).", "Together these used 54 vCPU-minutes."]}}